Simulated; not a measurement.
{"material": "amorphous SiO₂/largely crystalline HfO₂ with an oxide layer of 75% Zr and 25% Nb", "family": "dipole layers between amorphous silica and largely crystalline hafnia", "design": {"dopant": "Nb", "codopant": "Zr", "share": 75}, "added_cations_1e14_per_cm2": {"Nb": 1.81, "Zr": 5.44}, "method": "Learned potentials made this structure. NEP89 quenched the two films, and PET-MAD relaxed them, and then, with every mass set to 25 u, melted the middle of the stack at 5000 K, held it at 3200 K for 4.5 ps, cooled it to 1400 K in 9 ps and then to 100 K, and relaxed it. r²SCAN at 500 eV (PAW, Γ point, dipole correction) then relaxed it for up to 12 steps, towards 0.12 eV/Å. Atoms tagged 0 stayed where the potentials put them, and those tagged 2 moved as one body. The undoped stacks' and crystalline oxides' values were calculated beforehand in the DFT code, with the same PAW files. A threshold shift is the vacuum step of a blank, which is the same stack with a layer of HfO₂, less this stack's.", "check_against_measurements": "This method missed its check: for six elements, differences between mean shifts were 0.32 V off, where 0.25 was allowed and predicting no change gives 0.44. That supports a large change's direction, and not its size. The other quantities are unchecked. No measured shift was compared for Nb. No measured shift was compared for Zr.", "limits": "There is no silicon channel, gate metal or fixed charge, and the layer was put at the interface by hand. The potentials have no explicit long-range electrostatics. PET-MAD's energies favour large dipoles more than r²SCAN's do, so it probably exaggerates differences between layers. The slab's free faces can set its gap. The melt's height is fixed by an assumed volume for each oxide, which the added thickness mostly repeats.", "note": "This is one small glass. Its step scatters from glass to glass by 0.6 to 1.2 V, depending on the layer, so only the mean of many is a prediction. A state's shares are as the DFT code divides it among the atoms, and another division would give other shares.", "zero_of_the_shifts": "The blank only adds HfO₂ to HfO₂, which should shift nothing, yet its vacuum step lies 0.26 ± 0.05 V from that of the stack with no layer, for an unknown cause. So the zero of these shifts is unsure by about that much, and those from the blank were mostly more negative than the measured ones. This layer's mean shift is negative from the blank and positive from the stack with no layer, so the calculation doesn't show which way it moves a threshold.", "threshold_shift_of_all_cells_V": {"mean": -0.087, "standard_error": 0.065, "cells": 128, "mean_from_the_stack_with_no_layer": 0.178}, "r2SCAN": {"vacuum_step_hafnia_less_silica_eV": -1.307, "slab_gap_eV": 3.417, "highest_filled_state_shares": {"O": 0.95, "Si": 0.0, "Hf": 0.02, "Nb": 0.0, "Zr": 0.02}, "lowest_empty_state_shares": {"O": 0.31, "Si": 0.01, "Hf": 0.01, "Nb": 0.63, "Zr": 0.04}, "threshold_shift_V": 0.136, "largest_force_left_eV_per_angstrom": 0.114, "dopants": {"Nb": {"effective_coordination_number": 4.09, "oxygen_bond_angstrom": 1.874, "share_of_its_oxygens_on_Si": 0.38, "share_of_its_oxygens_on_Hf": 0.38}, "Zr": {"effective_coordination_number": 5.16, "oxygen_bond_angstrom": 2.074, "share_of_its_oxygens_on_Si": 0.3, "share_of_its_oxygens_on_Hf": 0.63}}, "Si_O_Si_bridges": 42, "oxygens_on_one_Si": 12, "O_O_bonds": 0}, "structure_from_the_learned_potentials": {"cell_angstrom": [10.5, 10.5, 29.0], "elements": "O O O O O Si Si O O O O O O O Si O O Si O O O Si Si Si Si O O Si O O O Si O Si O O O O O O O Si O O O Si O Si O O Si Si O O Si O Si O O Si Si O O O Si O Si O O Si O Si Hf Hf Hf Hf Hf O O O O Hf O O Hf O Hf Hf Hf O O O O Hf O Hf O O O O O O O O O O O O O O O Hf Hf O Hf O Hf O O O Hf O Hf O O O O Hf O Hf O Hf Hf Hf O O O O O O O O O Hf O O Nb O Zr Nb Zr O O O O O O O O O O Zr O O Zr O Zr Zr O", "tags": "1110111100111110000111101000101100000110110110000100000100101100011000012121212121222121221112221112222122112112122122121111221111112122122122111111111111111111111111111", "positions_angstrom": [[8.909, 8.396, 13.734], [2.186, 7.347, 10.18], [1.997, 4.72, 9.979], [6.349, 4.383, 5.625], [7.039, 8.899, 9.239], [2.535, 5.944, 10.924], [6.509, 6.362, 15.485], [4.121, 5.705, 10.796], [3.03, 7.819, 5.977], [0.044, 4.913, 8.355], [10.484, 0.343, 9.769], [7.561, 2.812, 11.889], [8.018, 9.811, 11.609], [6.426, 5.112, 11.461], [8.991, 9.848, 12.948], [4.617, 9.996, 6.145], [5.6, 1.878, 5.631], [1.66, 4.864, 8.412], [2.139, 3.711, 7.379], [1.926, 6.021, 12.426], [7.91, 7.243, 11.249], [6.113, 3.499, 11.724], [2.436, 8.636, 9.253], [7.954, 4.515, 5.889], [5.624, 6.305, 10.685], [3.749, 8.804, 8.326], [10.024, 2.492, 7.311], [2.183, 3.877, 5.758], [5.57, 2.896, 10.273], [4.959, 3.397, 7.704], [10.497, 10.096, 12.323], [9.01, 3.258, 11.334], [3.728, 3.622, 5.328], [8.817, 10.15, 6.025], [9.662, 0.844, 5.293], [1.021, 2.878, 5.163], [1.15, 9.013, 8.324], [1.26, 1.203, 17.811], [6.193, 6.5, 9.169], [2.187, 6.271, 7.816], [9.371, 4.701, 11.944], [3.165, 0.778, 10.694], [5.723, 0.973, 8.104], [9.513, 8.462, 9.769], [2.744, 9.721, 10.416], [6.803, 7.678, 8.176], [1.872, 5.429, 5.35], [10.202, 9.527, 8.808], [5.679, 7.827, 7.007], [1.855, 1.371, 11.392], [5.149, 3.364, 6.076], [10.038, 2.383, 5.683], [9.385, 9.998, 7.526], [8.171, 4.303, 7.504], [5.798, 0.552, 6.522], [3.583, 1.614, 9.383], [9.48, 3.697, 8.252], [8.848, 3.365, 5.143], [10.005, 2.096, 11.79], [4.233, 8.568, 6.812], [8.064, 8.645, 10.489], [9.024, 3.231, 9.705], [7.244, 10.468, 6.142], [8.555, 5.945, 5.372], [9.135, 7.288, 6.092], [5.713, 5.008, 15.802], [5.014, 2.251, 8.888], [8.223, 7.359, 7.451], [0.26, 7.228, 6.269], [1.817, 6.752, 6.305], [8.934, 8.699, 5.29], [0.326, 0.821, 11.292], [0.961, 1.364, 23.421], [7.806, 6.695, 18.567], [3.556, 3.115, 22.336], [0.071, 8.515, 19.63], [8.804, 6.614, 22.313], [3.656, 3.118, 20.275], [2.439, 4.863, 22.04], [6.993, 8.368, 19.492], [7.684, 4.865, 22.028], [4.511, 4.91, 19.652], [4.926, 3.119, 23.81], [7.369, 10.109, 23.846], [6.221, 1.363, 23.432], [9.149, 10.113, 20.052], [3.557, 6.616, 22.333], [9.763, 4.849, 16.046], [8.802, 10.114, 22.312], [2.113, 3.112, 23.857], [5.336, 7.806, 11.36], [1.207, 10.184, 19.878], [3.822, 6.692, 20.309], [6.221, 4.864, 23.43], [10.171, 3.114, 23.788], [0.965, 4.862, 23.423], [3.521, 8.096, 18.16], [9.036, 3.19, 15.279], [0.897, 4.063, 16.672], [4.966, 1.371, 21.851], [4.966, 8.365, 21.849], [7.37, 6.615, 23.844], [2.112, 6.615, 23.85], [4.034, 10.086, 20.018], [7.685, 8.364, 22.025], [10.213, 1.368, 21.831], [9.049, 3.076, 20.187], [8.893, 4.749, 18.146], [10.214, 8.368, 21.833], [0.112, 6.626, 16.825], [1.13, 8.709, 17.834], [6.222, 8.362, 23.428], [5.28, 9.706, 15.867], [7.369, 3.116, 23.846], [0.965, 8.366, 23.42], [3.09, 4.966, 18.191], [3.554, 10.118, 22.332], [4.925, 10.118, 23.804], [5.952, 3.471, 19.392], [2.11, 10.115, 23.854], [2.665, 10.142, 18.1], [8.962, 6.482, 20.186], [4.922, 1.562, 19.748], [6.914, 2.809, 16.742], [10.172, 6.616, 23.787], [4.925, 6.616, 23.809], [5.899, 6.204, 18.833], [4.97, 8.246, 19.571], [9.097, 8.295, 18.139], [2.05, 6.765, 17.615], [8.997, 1.364, 17.962], [10.329, 4.809, 19.746], [8.802, 3.115, 22.313], [0.027, 1.353, 19.496], [2.438, 1.367, 22.038], [10.213, 4.863, 21.835], [3.76, 1.476, 18.178], [2.44, 8.368, 22.04], [4.964, 4.869, 21.85], [8.324, 9.868, 16.379], [10.169, 10.12, 23.786], [7.685, 1.364, 22.035], [3.42, 10.012, 16.243], [7.758, 10.0, 18.421], [7.977, 6.525, 16.382], [6.832, 1.105, 19.337], [1.646, 7.13, 14.089], [0.772, 8.575, 14.908], [8.162, 1.395, 15.647], [4.421, 9.118, 12.372], [8.648, 6.315, 12.834], [5.808, 9.711, 17.806], [5.34, 3.289, 13.137], [2.921, 8.356, 13.195], [2.527, 6.51, 15.526], [10.228, 6.15, 14.335], [6.105, 1.048, 15.289], [0.988, 3.224, 19.388], [5.726, 7.713, 15.789], [4.357, 0.46, 11.76], [5.462, 9.387, 13.76], [2.359, 2.999, 17.542], [7.137, 6.134, 14.005], [8.623, 0.554, 13.925], [7.669, 2.908, 18.566], [3.569, 2.974, 15.926], [9.592, 8.172, 15.922], [5.34, 3.11, 15.206], [0.959, 6.52, 19.406]]}, "structure_after_r2SCAN": {"cell_angstrom": [10.5, 10.5, 29.0], "elements": "O O O O O Si Si O O O O O O O Si O O Si O O O Si Si Si Si O O Si O O O Si O Si O O O O O O O Si O O O Si O Si O O Si Si O O Si O Si O O Si Si O O O Si O Si O O Si O Si Hf Hf Hf Hf Hf O O O O Hf O O Hf O Hf Hf Hf O O O O Hf O Hf O O O O O O O O O O O O O O O Hf Hf O Hf O Hf O O O Hf O Hf O O O O Hf O Hf O Hf Hf Hf O O O O O O O O O Hf O O Nb O Zr Nb Zr O O O O O O O O O O Zr O O Zr O Zr Zr O", "tags": "1110111100111110000111101000101100000110110110000100000100101100011000012121212121222121221112221112222122112112122122121111221111112122122122111111111111111111111111111", "positions_angstrom": [[9.058, 8.333, 13.609], [2.23, 7.335, 10.164], [2.025, 4.691, 9.959], [6.349, 4.383, 5.625], [7.034, 8.898, 9.231], [2.622, 5.916, 10.849], [6.74, 6.256, 15.344], [4.192, 5.651, 10.68], [3.03, 7.819, 5.977], [0.044, 4.913, 8.355], [10.519, 0.358, 9.728], [7.66, 2.814, 11.896], [8.07, 9.779, 11.561], [6.494, 5.066, 11.376], [9.112, 9.783, 12.839], [4.617, 9.996, 6.145], [5.6, 1.878, 5.631], [1.66, 4.864, 8.412], [2.139, 3.711, 7.379], [2.054, 5.96, 12.358], [7.931, 7.196, 11.182], [6.206, 3.466, 11.654], [2.438, 8.638, 9.247], [7.954, 4.515, 5.889], [5.693, 6.255, 10.614], [3.749, 8.804, 8.326], [10.024, 2.492, 7.311], [2.183, 3.877, 5.758], [5.673, 2.839, 10.228], [4.959, 3.397, 7.704], [10.605, 10.016, 12.199], [9.1, 3.221, 11.303], [3.728, 3.622, 5.328], [8.817, 10.15, 6.025], [9.662, 0.844, 5.293], [1.021, 2.878, 5.163], [1.15, 9.013, 8.324], [1.537, 1.094, 17.585], [6.249, 6.451, 9.105], [2.187, 6.271, 7.816], [9.528, 4.676, 11.833], [3.219, 0.774, 10.662], [5.723, 0.973, 8.104], [9.532, 8.44, 9.748], [2.767, 9.725, 10.397], [6.803, 7.678, 8.176], [1.872, 5.429, 5.35], [10.202, 9.527, 8.808], [5.679, 7.827, 7.007], [1.928, 1.363, 11.393], [5.149, 3.364, 6.076], [10.038, 2.383, 5.683], [9.385, 9.998, 7.526], [8.171, 4.303, 7.504], [5.798, 0.552, 6.522], [3.59, 1.65, 9.364], [9.48, 3.697, 8.252], [8.848, 3.365, 5.143], [10.086, 2.061, 11.772], [4.233, 8.568, 6.812], [8.078, 8.61, 10.453], [9.043, 3.169, 9.684], [7.244, 10.468, 6.142], [8.555, 5.945, 5.372], [9.135, 7.288, 6.092], [5.909, 4.937, 15.692], [5.03, 2.25, 8.869], [8.223, 7.359, 7.451], [0.26, 7.228, 6.269], [1.817, 6.752, 6.305], [8.934, 8.699, 5.29], [0.41, 0.804, 11.245], [1.306, 1.258, 23.158], [8.112, 6.582, 18.351], [3.901, 3.008, 22.073], [0.375, 8.396, 19.387], [9.149, 6.508, 22.05], [3.962, 3.008, 20.003], [2.784, 4.757, 21.778], [7.298, 8.251, 19.27], [8.029, 4.759, 21.766], [4.829, 4.81, 19.401], [5.271, 3.012, 23.547], [7.714, 10.002, 23.583], [6.566, 1.256, 23.17], [9.452, 10.012, 19.808], [3.902, 6.51, 22.071], [10.052, 4.754, 15.861], [9.147, 10.008, 22.049], [2.458, 3.006, 23.594], [5.401, 7.758, 11.256], [1.503, 10.071, 19.644], [4.141, 6.585, 20.05], [6.566, 4.758, 23.167], [10.516, 3.008, 23.525], [1.31, 4.756, 23.16], [3.8, 8.001, 17.929], [9.361, 3.093, 15.09], [1.173, 3.984, 16.528], [5.311, 1.264, 21.588], [5.311, 8.258, 21.586], [7.715, 6.508, 23.581], [2.456, 6.508, 23.587], [4.325, 9.979, 19.794], [8.03, 8.257, 21.762], [10.558, 1.261, 21.568], [9.371, 2.98, 19.941], [9.208, 4.652, 17.921], [10.559, 8.262, 21.57], [0.391, 6.525, 16.65], [1.409, 8.603, 17.593], [6.567, 8.256, 23.165], [5.567, 9.635, 15.681], [7.714, 3.009, 23.583], [1.31, 8.259, 23.158], [3.389, 4.87, 17.972], [3.899, 10.011, 22.07], [5.27, 10.011, 23.542], [6.257, 3.35, 19.177], [2.455, 10.009, 23.591], [2.955, 10.032, 17.856], [9.297, 6.376, 19.943], [5.222, 1.446, 19.488], [7.222, 2.799, 16.541], [10.517, 6.509, 23.524], [5.27, 6.51, 23.546], [6.216, 6.09, 18.59], [5.275, 8.153, 19.323], [9.386, 8.188, 17.92], [2.357, 6.66, 17.402], [9.284, 1.278, 17.719], [10.668, 4.704, 19.494], [9.147, 3.009, 22.05], [0.323, 1.236, 19.259], [2.783, 1.26, 21.775], [10.558, 4.756, 21.572], [4.052, 1.349, 17.928], [2.785, 8.262, 21.777], [5.309, 4.763, 21.587], [8.544, 9.766, 16.192], [10.514, 10.014, 23.524], [8.03, 1.258, 21.772], [3.7, 9.905, 16.002], [8.026, 9.887, 18.216], [8.227, 6.415, 16.198], [7.141, 1.01, 19.098], [1.86, 7.091, 13.957], [0.976, 8.549, 14.737], [8.436, 1.347, 15.511], [4.571, 9.12, 12.257], [8.829, 6.297, 12.712], [6.05, 9.607, 17.647], [5.402, 3.245, 13.034], [3.101, 8.337, 13.072], [2.8, 6.447, 15.342], [10.419, 6.142, 14.206], [6.356, 0.991, 15.175], [1.305, 3.096, 19.209], [6.004, 7.642, 15.607], [4.476, 0.459, 11.647], [5.698, 9.349, 13.585], [2.636, 2.902, 17.378], [7.337, 5.971, 13.86], [8.797, 0.507, 13.789], [7.975, 2.826, 18.364], [3.806, 2.896, 15.762], [9.846, 8.075, 15.762], [5.572, 3.031, 15.06], [1.283, 6.419, 19.198]]}, "run_times": ["melt and quench of 2 cells with the learned potential PET-MAD, 64 runs (169 atoms): 2,537 to 5,374 s each on 4 vCPUs (AMD EPYC, Intel Xeon).", "r²SCAN relaxation, 128 runs (169 atoms): 93 to 1,081 s each on 16 vCPUs (AMD EPYC, Intel Xeon).", "HSE06 single point, 4 runs (169 atoms): 486 to 819 s each on 16 vCPUs (AMD EPYC, Intel Xeon)."]}